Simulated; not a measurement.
{"subject": "A step of wet etching: the Si–Ge bond of SiH₂(OH)–Ge(SiH₃)₃, attacked in water by peracetic acid, as an oxidant, with 3 further water molecules", "context": "The cluster is a free molecule that stands for one site of SiGe, with no lattice to hold it. The etchant is met in mixtures of HF, H₂O₂ and acetic acid. Clusters and etchants are crossed systematically, so this needn't be a workable etch, and one step's rate isn't a film's etch rate.", "cluster_smiles": "O[SiH2:1][Ge:2]([SiH3])([SiH3])[SiH3]", "etchant_smiles": "[OH:3][O:4]C(C)=O", "numbered_atoms": "1 is the centre, 2 leaves it, and 3 or an atom like it attacks, and parts from 4. Protons on N, O, S and halogens are free to move, so the names are of the starting forms.", "total_charge": 0, "method": {"search": "A learned potential (OrbMol-v2), with a correction for the solvent that we fitted to DFT, searched at random for the complexes, intermediates and saddles, with protons passing directly or by way of the other molecules. It kept only paths on which the named etchant breaks the named bond, though a water may bind the centre too, and which leave the cluster's other bonds whole. So an attack by another of the molecules, on another bond or on a capping group may be faster. Most of that search ran on a quicker network that we taught to copy the potential, which then refined the lowest. All structures are closed shells, so no path by way of radicals, or of the solid's own electrons and holes, was searched.", "structures_and_vibrations": "B3LYP-D4 in PySCF, in a C-PCM continuum of water with SMD's radii (but at least 2 Å for metals), then converged the lowest candidates, followed each saddle downhill to both its ends by relaxations in short steps, and gave the vibrations, by differences of its forces. Its basis is def2-SVP on H to F, and def2-TZVP on heavier atoms without the main groups' f functions, with diffuse functions on N, chalcogens and halogens. Every structure, vibration and energy here is from DFT or beyond. ", "energies": "Final energies are single points by PySCF, in the def2-TZVPD basis with density fitting, in SMD's continuum of water at 25 °C, with SMD18's radii for Br and I and at least 2 Å for each metal. Elements past Kr have def2's scalar-relativistic core potentials, and there is no other relativity, no spin–orbit coupling and no counterpoise correction. The second continuum is C-PCM, with 1.2 times the van der Waals radii (1.32 Å for H, and at least 2.4 Å for metals) and no surface tensions. The values in a vacuum are on the same structures. There most ions with two or more negative charges don't bind their last electrons, which only the basis holds in. CCSD(T) is a composite estimate of its basis limit in a vacuum, with ωB97M-V's solvation energy added: Hartree–Fock in quadruple zeta, MP2's correlation extrapolated from triple and quadruple zeta (both by PySCF), and Psi4's DLPNO-CCSD(T) less its local MP2 in triple zeta, with its normal cut-offs, but for a tight one on pairs and looser ones on triples. The bases are jun-cc-pV(n+d)Z for H, B to F and Al to Cl, cc-pwCVnZ for the d block, and aug-cc-pwCVnZ less its highest diffuse shell for the heavier p block, with core potentials from Cu on. The d block's outer cores and the heavier p block's d shells are correlated, and other cores are frozen. On 14 small reactions of ours, the local approximation was 0.014 eV (0.6% of their mean size) from canonical CCSD(T) on average, and at most 0.04 eV (3%), and bound every complex a little too weakly.", "charges_and_bond_orders": "Charges, Wiberg's bond orders (both in intrinsic atomic orbitals) and frontier levels are ωB97M-V's in SMD. Atoms are numbered by their lines in that point's own structure, and angles are in degrees.", "free_energies": "A free energy adds to each method's energy the zero-point and thermal terms of a rigid rotor and harmonic oscillator, with Grimme's free-rotor entropy for soft modes, at 1 mol/L. Each state is the lowest arrangement that was found for it, with no symmetry number or entropy of conformers, so values are for one bond. Changes of conformer and of hydrogen bonds, the moves of protons away from an intermediate's centre or within the reactants' and products' complexes, and a metal's uptake of water are all taken to be fast.", "barriers_and_rates": "The barrier is the largest rise in free energy along the path, from the separate reactants, their complex, or any intermediate that is reached before that rise's top. B3LYP-D4, with estimated thermal terms, judges which minima off the path are so reached. But where such a minimum seemed deep enough to raise the barrier, and its way in lay within about 30 kJ/mol of that top, ωB97M-V at 25 °C settles it for all methods. Every method's barrier is along the path that is lowest by ωB97M-V, which needn't be its own lowest. Rates are Eyring's, with no tunnelling or recrossing. The continuum is that of pure water at 25 °C at every temperature, which is a rough stand-in for a hot or concentrated bath, and its own entropy is counted in the energy. Bringing molecules together costs a gas's entropy here, so a barrier from the separate reactants probably grows too fast with temperature, by roughly 15 kJ/mol in 100 K, and these rates give no reliable activation energy."}, "known_errors": "These calculations missed their check against measurements, in every method. On 31 measured rates of molecules in water, ωB97M-V's barriers are 13 kJ/mol (17%) off on average, which is over a hundredfold in rate. It orders 49 of 53 clearly different pairs of molecules' rates rightly, but its differences are about as far off as the measured ones are large. Against 19 etch rates of Si, Ge and their compounds, each taken as one site's barrier, it's 27 kJ/mol (30%) off, and orders only 16 of 21 clear pairs rightly, so it doesn't predict selectivities. Its 22 activation energies are 30 kJ/mol (51%) too low on average. No molecule tested an oxidation, fluoride's attack on Si, or any bond of Si or Ge but Si–O, and nothing tested HfO₂, ZrO₂, a low-k film or any III–V compound but AlN. For bonds of Ge, ωB97M-V rightly makes SiGe slower than Si in TMAH, but with a barrier 40 kJ/mol (46%) too high. That of Ge in H₂O₂ is 57 (83%) too high, which wrongly makes it slower than Si there, though it really etches far faster. In our oxidations by peroxides, ωB97M-V is on average 14 kJ/mol (about 12% of the barrier) above CCSD(T) at 100 highest saddles whose O–O is over 1.7 Å, by up to 49, but on average level with it at 292 shorter ones. So a barrier with a long O–O is probably too high, and its choice between two mechanisms with unlike O–O lengths is unreliable. The products' complex is the lowest oxidised form that was found, which may lie further steps beyond the last saddle. In our own tests, three new searches in place of the one, with an earlier and less thorough way of following them up, moved 102 barriers by 4 kJ/mol (6%) on average, 13 of them by over 10, and by at most 26. Converging and vibrating the structures again in a triple-zeta basis on every atom moved 21 smaller cases' barriers by 1.2 kJ/mol (1.4%) on average, and by at most 4. The forces leave out the grid's response. Adding it, on a finer grid, moved 34 structures' free energies by 0.3 kJ/mol on average (0.4% of a typical barrier), and by at most 3.", "separate_reactants": {"about": "The zero of every level is the cluster alone at 1 mol/L, and the etchant together with its waters at 1 mol/L, each in the continuum.", "cluster": {"centre": "Si2", "centre's_charge": 0.94, "centre's_neighbours": [{"atoms": "Si2–Ge3", "group": "Ge(Si)(Si)(Si), which leaves", "length_ang": 2.392, "bond_order": 0.93, "charge": -0.36}, {"atoms": "Si2–O1", "group": "OH", "length_ang": 1.667, "bond_order": 0.75, "charge": -0.91, "hydrogen_bonds_accepted": 0, "angle_from_the_leaving_atom": 112}, {"atoms": "Si2–H8", "group": "H", "length_ang": 1.482, "bond_order": 0.93, "charge": -0.15, "angle_from_the_leaving_atom": 111}, {"atoms": "Si2–H9", "group": "H", "length_ang": 1.488, "bond_order": 0.9, "charge": -0.17, "angle_from_the_leaving_atom": 110}], "highest_filled_eV": -9.314, "lowest_empty_eV": 0.685, "imaginary_modes_counted_as_real_per_cm": ["53i"]}, "etchant_with_its_waters": {"molecules": "C₂H₄O₃ + 3 H₂O", "highest_filled_eV": -11.032}}, "mechanism": "oxidation in several steps", "lowest_path_found": [{"point": "the reactants' complex", "molecules": "GeSi₄H₁₂O + C₂H₄O₃ + 3 H₂O", "free_energy_at_25_C_kJ_per_mol": {"ωB97M-V": 15.7, "PBE0-D3(BJ)": 13.4, "r²SCAN-D4": 14.1, "LC-ωPBE-D3(BJ)": 15.1, "ωB97M-V in C-PCM": 20.9}, "energy_without_thermal_terms_by_ωB97M-V_kJ_per_mol": -43.9, "centre": "Si2", "centre's_charge": 0.93, "centre's_neighbours": [{"atoms": "Si2–Ge3", "group": "Ge(Si)(Si)(Si), which leaves", "length_ang": 2.392, "bond_order": 0.93, "charge": -0.36}, {"atoms": "Si2–O1", "group": "OH", "length_ang": 1.663, "bond_order": 0.76, "charge": -0.9, "hydrogen_bonds_accepted": 1, "angle_from_the_leaving_atom": 111}, {"atoms": "Si2–H16", "group": "H", "length_ang": 1.488, "bond_order": 0.91, "charge": -0.16, "angle_from_the_leaving_atom": 110}, {"atoms": "Si2–H17", "group": "H", "length_ang": 1.484, "bond_order": 0.93, "charge": -0.15, "angle_from_the_leaving_atom": 111}], "imaginary_modes_counted_as_real_per_cm": ["3i"]}, {"point": "saddle 1", "what": "Between the two ends of its descents, Si2–O7 forms and H32 moves from O7 to O12.", "unstable_mode_per_cm": "131i", "that_mode_mostly_changes": ["O7–H32", "O12–H32", "Si2–O7"], "free_energy_at_25_C_kJ_per_mol": {"ωB97M-V": 64.0, "PBE0-D3(BJ)": 62.9, "r²SCAN-D4": 57.1, "LC-ωPBE-D3(BJ)": 62.4, "ωB97M-V in C-PCM": 78.7}, "energy_without_thermal_terms_by_ωB97M-V_kJ_per_mol": -1.5, "note": "By ωB97M-V, with the thermal terms, it lies under a neighbouring minimum, and so is no barrier from that side.", "centre": "Si2", "centre's_charge": 0.94, "centre's_neighbours": [{"atoms": "Si2–Ge3", "group": "Ge(Si)(Si)(Si), which leaves", "length_ang": 2.423, "bond_order": 0.89, "charge": -0.34}, {"atoms": "Si2–O1", "group": "OH", "length_ang": 1.746, "bond_order": 0.58, "charge": -0.91, "hydrogen_bonds_accepted": 1, "angle_from_the_leaving_atom": 98}, {"atoms": "Si2–O7", "group": "O(O)", "length_ang": 2.089, "bond_order": 0.3, "charge": -0.47, "hydrogen_bonds_accepted": 1, "angle_from_the_leaving_atom": 90}, {"atoms": "Si2–H16", "group": "H", "length_ang": 1.484, "bond_order": 0.9, "charge": -0.17, "angle_from_the_leaving_atom": 112}, {"atoms": "Si2–H17", "group": "H", "length_ang": 1.481, "bond_order": 0.89, "charge": -0.17, "angle_from_the_leaving_atom": 125}], "other_changing_bonds": [{"atoms": "O7–H32", "length_ang": 1.359, "bond_order": 0.3}, {"atoms": "O12–H32", "length_ang": 1.103, "bond_order": 0.53}]}, {"point": "intermediate 1", "what": "an adduct", "molecules": "GeSi₄C₂H₁₅O₄⁻ + H₃O⁺ + 2 H₂O", "free_energy_at_25_C_kJ_per_mol": {"ωB97M-V": 67.8, "PBE0-D3(BJ)": 64.2, "r²SCAN-D4": 48.3, "LC-ωPBE-D3(BJ)": 76.5, "ωB97M-V in C-PCM": 77.5}, "energy_without_thermal_terms_by_ωB97M-V_kJ_per_mol": -4.7, "centre": "Si2", "centre's_charge": 1.01, "centre's_neighbours": [{"atoms": "Si2–Ge3", "group": "Ge(Si)(Si)(Si), which leaves", "length_ang": 2.442, "bond_order": 0.81, "charge": -0.35}, {"atoms": "Si2–O1", "group": "OH", "length_ang": 1.727, "bond_order": 0.63, "charge": -0.84, "hydrogen_bonds_accepted": 1, "angle_from_the_leaving_atom": 125}, {"atoms": "Si2–O7", "group": "O(O)", "length_ang": 1.852, "bond_order": 0.42, "charge": -0.52, "hydrogen_bonds_accepted": 1, "angle_from_the_leaving_atom": 81}, {"atoms": "Si2–H16", "group": "H", "length_ang": 1.535, "bond_order": 0.78, "charge": -0.27, "angle_from_the_leaving_atom": 90}, {"atoms": "Si2–H17", "group": "H", "length_ang": 1.492, "bond_order": 0.87, "charge": -0.21, "angle_from_the_leaving_atom": 119}]}, {"point": "saddle 2", "what": "Between the two ends of its descents, Ge3–O7 forms, Si2–Ge3 breaks and O7–O8 breaks.", "unstable_mode_per_cm": "313i", "that_mode_mostly_changes": ["O7–O8", "Ge3–O7"], "free_energy_at_25_C_kJ_per_mol": {"ωB97M-V": 75.6, "PBE0-D3(BJ)": 66.2, "r²SCAN-D4": 39.4, "LC-ωPBE-D3(BJ)": 91.8, "ωB97M-V in C-PCM": 85.6}, "energy_without_thermal_terms_by_ωB97M-V_kJ_per_mol": 6.0, "centre": "Si2", "centre's_charge": 1.05, "centre's_neighbours": [{"atoms": "Si2–Ge3", "group": "Ge(Si)(Si)(Si), which leaves", "length_ang": 2.485, "bond_order": 0.73, "charge": -0.34}, {"atoms": "Si2–O1", "group": "OH", "length_ang": 1.724, "bond_order": 0.63, "charge": -0.84, "hydrogen_bonds_accepted": 1, "angle_from_the_leaving_atom": 129}, {"atoms": "Si2–O7", "group": "O(O)", "length_ang": 1.794, "bond_order": 0.48, "charge": -0.53, "hydrogen_bonds_accepted": 1, "angle_from_the_leaving_atom": 76}, {"atoms": "Si2–H16", "group": "H", "length_ang": 1.528, "bond_order": 0.79, "charge": -0.26, "angle_from_the_leaving_atom": 87}, {"atoms": "Si2–H17", "group": "H", "length_ang": 1.491, "bond_order": 0.87, "charge": -0.21, "angle_from_the_leaving_atom": 117}], "other_changing_bonds": [{"atoms": "Ge3–O7", "length_ang": 2.702, "bond_order": 0.11}, {"atoms": "O7–O8", "length_ang": 1.568, "bond_order": 0.82}]}, {"point": "the products' complex", "molecules": "GeSi₄H₁₂O₂ + C₂H₄O₂ + 3 H₂O", "free_energy_at_25_C_kJ_per_mol": {"ωB97M-V": -420.2, "PBE0-D3(BJ)": -402.0, "r²SCAN-D4": -406.2, "LC-ωPBE-D3(BJ)": -414.7, "ωB97M-V in C-PCM": -412.3}, "energy_without_thermal_terms_by_ωB97M-V_kJ_per_mol": -489.4, "centre": "Si2", "centre's_charge": 1.35, "centre's_neighbours": [{"atoms": "Si2–Ge3", "group": "Ge(O)(Si)(Si)(Si), which leaves", "length_ang": 3.223, "bond_order": 0, "charge": 0.29}, {"atoms": "Si2–O1", "group": "OH", "length_ang": 1.652, "bond_order": 0.75, "charge": -0.89, "hydrogen_bonds_accepted": 1}, {"atoms": "Si2–O7", "group": "O(Ge)", "length_ang": 1.637, "bond_order": 0.77, "charge": -0.95, "hydrogen_bonds_accepted": 1}, {"atoms": "Si2–H16", "group": "H", "length_ang": 1.48, "bond_order": 0.88, "charge": -0.2}, {"atoms": "Si2–H17", "group": "H", "length_ang": 1.48, "bond_order": 0.88, "charge": -0.19}]}], "barrier": {"at_25_C_kJ_per_mol": {"ωB97M-V": 75.6, "PBE0-D3(BJ)": 66.2, "r²SCAN-D4": 57.1, "LC-ωPBE-D3(BJ)": 91.8, "ωB97M-V in C-PCM": 85.6}, "range_over_the_methods_kJ_per_mol": 34.7, "that_range_as_percent_of_ωB97M-V's_barrier": 46, "by_ωB97M-V_it_runs": "from the separate reactants to saddle 2", "its_parts_by_ωB97M-V_kJ_per_mol": {"energy_in_a_vacuum": 1.4, "the_continuum": 4.6, "zero_point_energy": 7.9, "thermal_enthalpy": -4.3, "minus_T_times_entropy": 66.0}, "the_same_rise_by_the_structures'_B3LYP-D4_kJ_per_mol": 68.3}, "rates": [{"celsius": 25, "barrier_by_ωB97M-V_kJ_per_mol": 75.6, "log10_of_the_rate_per_second_with_1_mol_per_L_of_etchant": {"ωB97M-V": -0.4, "PBE0-D3(BJ)": 1.2, "r²SCAN-D4": 2.8, "LC-ωPBE-D3(BJ)": -3.3, "ωB97M-V in C-PCM": -2.2}, "log10_of_the_dilute_rate_constant_from_the_separate_reactants_by_ωB97M-V_L_per_mol_s": -0.4}, {"celsius": 80, "barrier_by_ωB97M-V_kJ_per_mol": 87.4, "log10_of_the_rate_per_second_with_1_mol_per_L_of_etchant": {"ωB97M-V": -0.1, "PBE0-D3(BJ)": 1.3, "r²SCAN-D4": 2.7, "LC-ωPBE-D3(BJ)": -2.4, "ωB97M-V in C-PCM": -1.5}}], "another_path": {"mechanism": "oxidation in one step", "points": ["the reactants' complex", {"point": "saddle 3", "what": "Between the two ends of its descents, Si2–O7 forms, Ge3–O7 forms, Si2–Ge3 breaks, O7–O8 breaks and H27 moves from O7 to O12.", "unstable_mode_per_cm": "536i", "that_mode_mostly_changes": ["O7–O8", "Si2–O7", "Ge3–O7"], "free_energy_at_25_C_kJ_per_mol": {"ωB97M-V": 109.7, "PBE0-D3(BJ)": 95.2, "r²SCAN-D4": 60.2, "LC-ωPBE-D3(BJ)": 132.6, "ωB97M-V in C-PCM": 115.5}, "energy_without_thermal_terms_by_ωB97M-V_kJ_per_mol": 49.8, "centre": "Si2", "centre's_charge": 0.99, "centre's_neighbours": [{"atoms": "Si2–Ge3", "group": "Ge(Si)(Si)(Si), which leaves", "length_ang": 2.492, "bond_order": 0.73, "charge": -0.3}, {"atoms": "Si2–O1", "group": "OH", "length_ang": 1.654, "bond_order": 0.78, "charge": -0.92, "hydrogen_bonds_accepted": 0, "angle_from_the_leaving_atom": 124}, {"atoms": "Si2–O7", "group": "OH(O)", "length_ang": 2.164, "bond_order": 0.25, "charge": -0.4, "hydrogen_bonds_accepted": 0, "angle_from_the_leaving_atom": 70}, {"atoms": "Si2–H16", "group": "H", "length_ang": 1.502, "bond_order": 0.84, "charge": -0.21, "angle_from_the_leaving_atom": 93}, {"atoms": "Si2–H17", "group": "H", "length_ang": 1.481, "bond_order": 0.89, "charge": -0.18, "angle_from_the_leaving_atom": 112}], "other_changing_bonds": [{"atoms": "Ge3–O7", "length_ang": 2.67, "bond_order": 0.14}, {"atoms": "O7–O8", "length_ang": 1.669, "bond_order": 0.72}, {"atoms": "O7–H27", "length_ang": 1.048, "bond_order": 0.63}, {"atoms": "O12–H27", "length_ang": 1.499, "bond_order": 0.21}]}, "the products' complex"], "barrier_at_25_C_kJ_per_mol": {"ωB97M-V": 109.7, "PBE0-D3(BJ)": 95.2, "r²SCAN-D4": 60.2, "LC-ωPBE-D3(BJ)": 132.6, "ωB97M-V in C-PCM": 115.5}}, "net_reaction": {"about": "That bond's reaction with the neutral reagent, between separate molecules in the continuum with no explicit water, each at 1 mol/L but for water, which is pure. The path's own products may differ from these, as by taking up water. Against eight measured equilibria, ωB97M-V's net reactions are 28 kJ/mol (109%) too favourable for the four in which HF replaces a borate's OH, and 6 (47%) off on average for the rest.", "smiles": "CC(=O)OO + O[SiH2][Ge]([SiH3])([SiH3])[SiH3] >> CC(=O)O + O[SiH2][O][Ge]([SiH3])([SiH3])[SiH3]", "free_energy_at_25_C_kJ_per_mol": {"ωB97M-V": -436.3, "PBE0-D3(BJ)": -411.6, "r²SCAN-D4": -416.7, "LC-ωPBE-D3(BJ)": -428.4, "CCSD(T)": -438.0, "ωB97M-V in C-PCM": -434.0}, "energy_without_thermal_terms_by_ωB97M-V_kJ_per_mol": -442.8}, "other_saddles_or_held_points": {"about": "These are the structures' own B3LYP-D4 energies, with no thermal terms, above the reactants' complex. None is on the paths above.", "list": [{"between": ["intermediate 1", "an adduct"], "is_a_saddle": true, "energy_kJ_per_mol": 43.9, "changing_bonds_ang": ["O–H 1.56", "O–H 1.16", "O–H 1.02", "O–H 1.26"]}, {"between": ["the products' complex", "an adduct"], "is_a_saddle": true, "energy_kJ_per_mol": 50.9, "changing_bonds_ang": ["Si–Ge 2.51", "Si–O 2.83", "Ge–O 2.51", "O–O 1.70"]}, {"between": ["the reactants' complex", "an adduct"], "is_a_saddle": true, "energy_kJ_per_mol": 62.3, "changing_bonds_ang": ["O–H 1.57", "Si–O 1.91", "O–H 1.57", "O–H 1.02", "O–H 1.18", "O–H 1.02", "O–H 1.24"]}]}, "starts_in_the_search": 7341, "series": ["SiH₂(OH) bound to a larger piece of Si or SiGe, in which what changes is the group that leaves", "SiH₂(OH)–Ge(SiH₃)₃ with each etchant"], "structures_ang": {"the separate cluster": ["O 2.406 -1.253 -1.678", "Si 2.153 0.007 -0.616", "Ge -0.128 0.139 0.089", "Si -1.524 0.631 -1.789", "Si -0.368 1.852 1.740", "Si -0.785 -1.957 1.033", "H 2.176 -2.151 -1.392", "H 2.548 1.218 -1.373", "H 3.037 -0.130 0.574", "H -1.398 -0.433 -2.819", "H -2.948 0.719 -1.373", "H -1.128 1.928 -2.399", "H 0.483 1.553 2.922", "H -1.783 1.941 2.185", "H 0.037 3.171 1.186", "H -0.593 -3.051 0.045", "H 0.032 -2.262 2.237", "H -2.217 -1.924 1.429"], "the reactants' complex": ["O 2.008 -0.510 -1.837", "Si 2.947 -0.347 -0.474", "Ge 1.597 0.130 1.442", "Si 2.817 -0.424 3.424", "Si -0.341 -1.265 1.360", "Si 1.068 2.462 1.546", "O -2.471 0.258 -2.431", "O -3.230 0.360 -1.223", "C -2.675 1.203 -0.330", "C -3.543 1.342 0.882", "O -1.620 1.777 -0.513", "O -2.015 -2.298 -2.502", "O 0.612 -2.850 -2.195", "O 0.406 1.526 -2.396", "H 1.390 0.249 -2.059", "H 3.966 0.721 -0.665", "H 3.644 -1.647 -0.314", "H 4.094 0.336 3.479", "H 3.133 -1.876 3.457", "H 2.025 -0.089 4.637", "H 0.067 -2.687 1.512", "H -1.059 -1.122 0.072", "H -1.276 -0.924 2.464", "H 2.136 3.152 2.319", "H -0.225 2.694 2.240", "H 1.017 3.070 0.194", "H -2.284 -0.743 -2.463", "H -2.906 1.292 1.776", "H -4.324 0.572 0.921", "H -4.014 2.338 0.850", "H 1.122 -2.015 -2.060", "H -2.273 -2.683 -3.353", "H 0.754 -3.365 -1.386", "H 0.886 2.339 -2.173", "H -1.048 -2.509 -2.395", "H -0.382 1.535 -1.806"], "saddle 1": ["O -0.921 0.830 -2.974", "Si -0.616 -0.412 -1.786", "Ge 0.852 0.856 -0.335", "Si 3.098 0.290 -0.949", "Si 0.793 0.709 2.053", "Si 0.687 3.208 -0.766", "O -0.727 -1.933 -0.358", "O 0.563 -2.295 0.150", "C 0.528 -3.198 1.145", "C 1.916 -3.534 1.603", "O -0.503 -3.660 1.594", "O -2.396 -1.157 1.267", "O -2.886 1.305 0.829", "O -2.865 2.295 -1.715", "H -0.156 1.258 -3.388", "H 0.137 -1.393 -2.604", "H -2.065 -0.618 -1.553", "H 3.268 0.342 -2.427", "H 3.455 -1.083 -0.502", "H 4.080 1.233 -0.348", "H 2.033 1.319 2.605", "H -0.362 1.477 2.595", "H 0.696 -0.680 2.567", "H 0.755 3.510 -2.221", "H 1.806 3.934 -0.103", "H -0.584 3.770 -0.239", "H -2.182 1.841 -2.270", "H 2.678 -2.952 1.071", "H 1.981 -3.339 2.684", "H 2.085 -4.610 1.439", "H -2.131 -1.268 2.196", "H -1.591 -1.527 0.610", "H -2.578 -0.150 1.093", "H -2.271 1.881 1.310", "H -2.869 1.630 -0.112", "H -3.708 2.121 -2.160"], "intermediate 1": ["O -1.453 0.263 1.936", "Si -0.517 1.420 1.061", "Ge 1.862 1.206 0.551", "Si 2.887 3.302 1.083", "Si 2.776 -0.373 2.099", "Si 2.605 0.588 -1.634", "O -0.632 0.323 -0.428", "O -2.035 -0.029 -0.751", "C -2.247 -0.306 -2.040", "C -1.154 -0.078 -3.030", "O -3.360 -0.750 -2.306", "O -4.167 -2.196 -0.015", "O -1.995 -2.156 1.382", "O -0.006 -2.343 -0.235", "H -1.533 0.472 2.879", "H -0.178 2.184 2.348", "H -1.303 2.497 0.391", "H 2.423 4.375 0.161", "H 4.370 3.226 0.972", "H 2.558 3.724 2.471", "H 2.373 -1.760 1.733", "H 4.263 -0.333 2.137", "H 2.280 -0.108 3.477", "H 2.221 -0.810 -1.963", "H 4.086 0.688 -1.756", "H 2.010 1.481 -2.664", "H -0.015 -1.362 -0.354", "H -1.541 -0.252 -4.040", "H -0.326 -0.771 -2.820", "H -0.756 0.942 -2.932", "H -3.999 -1.700 -0.849", "H -4.432 -3.087 -0.291", "H -2.855 -2.193 0.824", "H -1.827 -1.167 1.633", "H -1.215 -2.374 0.756", "H 0.831 -2.540 0.213"], "saddle 2": ["O -1.556 0.285 1.970", "Si -0.532 1.398 1.142", "Ge 1.856 1.165 0.499", "Si 2.822 3.299 1.004", "Si 2.810 -0.375 2.062", "Si 2.624 0.556 -1.680", "O -0.594 0.398 -0.345", "O -2.059 0.003 -0.738", "C -2.209 -0.300 -2.019", "C -1.090 -0.054 -2.977", "O -3.297 -0.788 -2.332", "O -4.183 -2.202 -0.075", "O -2.056 -2.143 1.379", "O -0.035 -2.315 -0.197", "H -1.619 0.456 2.922", "H -0.046 2.024 2.449", "H -1.267 2.562 0.571", "H 2.339 4.341 0.057", "H 4.308 3.257 0.908", "H 2.468 3.737 2.382", "H 2.421 -1.772 1.718", "H 4.297 -0.315 2.085", "H 2.321 -0.097 3.440", "H 2.239 -0.839 -2.019", "H 4.107 0.652 -1.778", "H 2.047 1.457 -2.714", "H -0.014 -1.334 -0.299", "H -1.439 -0.242 -3.999", "H -0.257 -0.732 -2.738", "H -0.714 0.973 -2.874", "H -3.983 -1.714 -0.908", "H -4.436 -3.097 -0.352", "H -2.902 -2.190 0.798", "H -1.910 -1.156 1.639", "H -1.258 -2.350 0.773", "H 0.796 -2.546 0.246"], "the products' complex": ["O -0.344 0.866 -2.481", "Si -1.044 -0.569 -2.056", "Ge -0.022 -1.841 0.724", "Si 1.944 -2.560 -0.461", "Si -1.546 -3.623 1.236", "Si 0.463 -0.484 2.652", "O -1.041 -0.801 -0.435", "O 2.051 1.399 -1.509", "C 2.079 1.690 -0.219", "C 3.461 1.715 0.362", "O 1.063 1.891 0.440", "O -3.062 0.539 0.881", "O -1.578 2.845 0.425", "O -1.767 3.062 -2.252", "H 1.111 1.267 -1.848", "H -0.234 -1.626 -2.702", "H -2.450 -0.565 -2.517", "H 2.555 -1.416 -1.179", "H 1.622 -3.640 -1.428", "H 2.898 -3.079 0.552", "H -0.895 -4.608 2.138", "H -2.751 -3.068 1.904", "H -1.955 -4.299 -0.022", "H 0.305 -1.371 3.836", "H -0.504 0.633 2.756", "H 1.854 0.024 2.628", "H -0.909 1.700 -2.449", "H 3.809 0.673 0.460", "H 4.156 2.234 -0.314", "H 3.454 2.187 1.351", "H -2.375 -0.018 0.447", "H -3.055 0.263 1.810", "H -0.665 2.489 0.415", "H -2.142 2.069 0.655", "H -1.798 3.060 -1.256", "H -2.687 2.963 -2.541"], "saddle 3": ["O 2.147 1.551 -1.536", "Si 1.159 0.439 -2.260", "Ge -1.308 0.332 -1.923", "Si -2.322 -1.298 -0.509", "Si -1.786 -0.231 -4.211", "Si -2.060 2.557 -1.443", "O 0.698 -0.369 -0.306", "O 1.613 -1.098 0.884", "C 2.614 -0.372 1.349", "C 3.288 -1.047 2.517", "O 2.942 0.726 0.916", "O -0.282 1.402 1.240", "O -0.080 -2.336 2.836", "O -0.404 0.261 3.671", "H 2.427 1.322 -0.618", "H 1.019 1.084 -3.610", "H 1.749 -0.893 -2.529", "H -1.661 -2.614 -0.705", "H -2.212 -0.909 0.918", "H -3.764 -1.444 -0.846", "H -3.174 -0.751 -4.328", "H -1.645 0.971 -5.071", "H -0.845 -1.276 -4.690", "H -0.905 3.445 -1.159", "H -2.974 2.558 -0.273", "H -2.795 3.108 -2.613", "H 0.290 0.368 0.316", "H 4.342 -0.742 2.548", "H 2.785 -0.694 3.433", "H 3.196 -2.139 2.468", "H -0.333 1.025 2.162", "H 0.329 2.152 1.296", "H -0.892 -2.701 2.452", "H 0.465 -2.075 2.068", "H -1.260 0.388 4.107", "H -0.362 -0.703 3.450"]}, "run_times": ["search by a learned potential (OrbMol-v2) plus a model of solvation (36 atoms): 1,328 s on 32 vCPUs (AMD EPYC).", "convergence of saddles, with the descents to their ends, by B3LYP-D4 in C-PCM water, in PySCF, 6 runs (36 atoms): 1,482 to 3,483 s each on 16 vCPUs (AMD EPYC, Intel Xeon).", "relaxation of the lowest candidates by B3LYP-D4 in C-PCM water, in PySCF, 5 runs (36 atoms): 61 to 1,408 s each on 16 vCPUs (AMD EPYC, Intel Xeon).", "vibrations by B3LYP-D4 in C-PCM water, in PySCF, 6 runs (36 atoms): 1,536 to 1,744 s each on 32 vCPUs (AMD EPYC, Intel Xeon).", "search by a learned potential (OrbMol-v2) plus a model of solvation, 3 runs (18 to 19 atoms): 159 to 634 s each on 16 vCPUs (AMD EPYC, Intel Xeon).", "relaxation of the lowest candidates by B3LYP-D4 in C-PCM water, in PySCF, 2 runs (18 to 19 atoms): 195 to 620 s each on 8 vCPUs (AMD EPYC).", "vibrations by B3LYP-D4 in C-PCM water, in PySCF, 3 runs (18 to 19 atoms): 214 to 355 s each on 16 vCPUs (AMD EPYC, Intel Xeon).", "relaxation of the lowest candidates by B3LYP-D4 in C-PCM water, in PySCF, 3 runs (8 to 18 atoms): 30 to 246 s each on 4 vCPUs (AMD EPYC).", "search by a learned potential (OrbMol-v2) plus a model of solvation, 2 runs (8 to 9 atoms): 22 to 279 s each on 4 vCPUs (AMD EPYC).", "vibrations by B3LYP-D4 in C-PCM water, in PySCF, 2 runs (8 to 9 atoms): 50 to 58 s each on 4 vCPUs (AMD EPYC).", "def2-TZVPD single points in PySCF, in four functionals in SMD water, and in ωB97M-V also in C-PCM and a vacuum, 6 runs (36 atoms): 1,229 to 2,433 s each on 8 vCPUs (AMD EPYC, Intel Xeon).", "def2-TZVPD single points in PySCF, in four functionals in SMD water, and in ωB97M-V also in C-PCM and a vacuum, 5 runs (8 to 19 atoms): 44 to 364 s each on 4 vCPUs (AMD EPYC)."]}